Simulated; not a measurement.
{"formula": "C18H18GeSn", "space_group": "P-1", "property": "electric field gradients and quadrupole couplings", "method": {"name": "r²SCAN+rVV10", "program": "dft", "known_error": "In our tests on 74 crystals, 83 quadrupole couplings of various elements lay typically 10% from the measured ones, and within 25% four times in five, though small ones can be far off."}, "notes": ["The gradients are for atoms at rest. Vzz is the tensor's principal value of largest size. A coupling is the size of eQVzz/h, for the isotope's tabulated quadrupole moment Q (Stone, IAEA, INDC(NDS)-0833, 2021). A site's number counts its element's sites in the structure's order.", "Spin–orbit coupling is left out, which can move the gradients at and beside Sn. In our tests it moved some heavy elements' by next to nothing, and Bi's in Bi₂Se₃ by over half.", "Our tests had no ²H. Where water or a CH₃, NH₃ or NH₄ group turns, a measured coupling is an average, and can be far smaller.", "The remaining notes are on the crystal's structure and ground state.", "In a crystal of molecules, the gap in r²SCAN+rVV10 was typically 35 to 45% narrower than by G₀W₀ in our tests."], "caution": "Some of these results are doubtful; see the notes after them.", "values": {"sites": {"Sn": {"Vzz_1e21_V_per_m2": 4.48, "asymmetry": 0.08}, "Ge": {"Vzz_1e21_V_per_m2": 2.42, "asymmetry": 0.98, "isotope": "73Ge", "quadrupole_coupling_size_MHz": 11.5, "highest_NQR_line_MHz": 1.76}, "C1": {"Vzz_1e21_V_per_m2": 2.99, "asymmetry": 0.11}, "C2": {"Vzz_1e21_V_per_m2": 3.02, "asymmetry": 0.04}, "C3": {"Vzz_1e21_V_per_m2": 3.14, "asymmetry": 0.1}, "C4": {"Vzz_1e21_V_per_m2": 3.0, "asymmetry": 0.11}, "C5": {"Vzz_1e21_V_per_m2": 2.95, "asymmetry": 0.14}, "C6": {"Vzz_1e21_V_per_m2": 3.05, "asymmetry": 0.05}, "C7": {"Vzz_1e21_V_per_m2": 2.88, "asymmetry": 0.21}, "C8": {"Vzz_1e21_V_per_m2": 3.07, "asymmetry": 0.11}, "C9": {"Vzz_1e21_V_per_m2": 3.17, "asymmetry": 0.07}, "C10": {"Vzz_1e21_V_per_m2": 2.96, "asymmetry": 0.09}, "C11": {"Vzz_1e21_V_per_m2": 3.08, "asymmetry": 0.14}, "C12": {"Vzz_1e21_V_per_m2": 3.03, "asymmetry": 0.2}, "C13": {"Vzz_1e21_V_per_m2": 3.04, "asymmetry": 0.14}, "C14": {"Vzz_1e21_V_per_m2": 3.08, "asymmetry": 0.11}, "C15": {"Vzz_1e21_V_per_m2": 3.04, "asymmetry": 0.17}, "C16": {"Vzz_1e21_V_per_m2": 2.98, "asymmetry": 0.06}, "C17": {"Vzz_1e21_V_per_m2": 3.08, "asymmetry": 0.11}, "C18": {"Vzz_1e21_V_per_m2": 3.08, "asymmetry": 0.17}, "H1": {"Vzz_1e21_V_per_m2": 2.83, "asymmetry": 0.06, "isotope": "2H", "quadrupole_coupling_size_MHz": 0.195, "highest_NQR_line_MHz": 0.15}, "H2": {"Vzz_1e21_V_per_m2": 2.85, "asymmetry": 0.06, "isotope": "2H", "quadrupole_coupling_size_MHz": 0.197, "highest_NQR_line_MHz": 0.15}, "H3": {"Vzz_1e21_V_per_m2": 2.84, "asymmetry": 0.07, "isotope": "2H", "quadrupole_coupling_size_MHz": 0.196, "highest_NQR_line_MHz": 0.151}, "H4": {"Vzz_1e21_V_per_m2": 2.84, "asymmetry": 0.07, "isotope": "2H", "quadrupole_coupling_size_MHz": 0.196, "highest_NQR_line_MHz": 0.151}, "H5": {"Vzz_1e21_V_per_m2": 2.81, "asymmetry": 0.07, "isotope": "2H", "quadrupole_coupling_size_MHz": 0.194, "highest_NQR_line_MHz": 0.149}, "H6": {"Vzz_1e21_V_per_m2": 2.83, "asymmetry": 0.05, "isotope": "2H", "quadrupole_coupling_size_MHz": 0.196, "highest_NQR_line_MHz": 0.149}, "H7": {"Vzz_1e21_V_per_m2": 1.26, "asymmetry": 0.02, "isotope": "2H", "quadrupole_coupling_size_MHz": 0.087, "highest_NQR_line_MHz": 0.066}, "H8": {"Vzz_1e21_V_per_m2": 1.31, "asymmetry": 0.02, "isotope": "2H", "quadrupole_coupling_size_MHz": 0.09, "highest_NQR_line_MHz": 0.068}, "H9": {"Vzz_1e21_V_per_m2": 2.84, "asymmetry": 0.07, "isotope": "2H", "quadrupole_coupling_size_MHz": 0.196, "highest_NQR_line_MHz": 0.15}, "H10": {"Vzz_1e21_V_per_m2": 2.89, "asymmetry": 0.06, "isotope": "2H", "quadrupole_coupling_size_MHz": 0.2, "highest_NQR_line_MHz": 0.153}, "H11": {"Vzz_1e21_V_per_m2": 2.89, "asymmetry": 0.06, "isotope": "2H", "quadrupole_coupling_size_MHz": 0.2, "highest_NQR_line_MHz": 0.153}, "H12": {"Vzz_1e21_V_per_m2": 2.83, "asymmetry": 0.06, "isotope": "2H", "quadrupole_coupling_size_MHz": 0.196, "highest_NQR_line_MHz": 0.15}, "H13": {"Vzz_1e21_V_per_m2": 2.89, "asymmetry": 0.06, "isotope": "2H", "quadrupole_coupling_size_MHz": 0.2, "highest_NQR_line_MHz": 0.153}, "H14": {"Vzz_1e21_V_per_m2": 2.89, "asymmetry": 0.06, "isotope": "2H", "quadrupole_coupling_size_MHz": 0.2, "highest_NQR_line_MHz": 0.153}, "H15": {"Vzz_1e21_V_per_m2": 2.82, "asymmetry": 0.07, "isotope": "2H", "quadrupole_coupling_size_MHz": 0.195, "highest_NQR_line_MHz": 0.15}, "H16": {"Vzz_1e21_V_per_m2": 1.32, "asymmetry": 0.03, "isotope": "2H", "quadrupole_coupling_size_MHz": 0.091, "highest_NQR_line_MHz": 0.069}, "H17": {"Vzz_1e21_V_per_m2": 2.89, "asymmetry": 0.06, "isotope": "2H", "quadrupole_coupling_size_MHz": 0.2, "highest_NQR_line_MHz": 0.153}, "H18": {"Vzz_1e21_V_per_m2": 2.86, "asymmetry": 0.05, "isotope": "2H", "quadrupole_coupling_size_MHz": 0.198, "highest_NQR_line_MHz": 0.151}}}, "structure": {"cell": {"a": 9.561, "b": 9.624, "c": 10.411, "alpha": 73.12, "beta": 64.61, "gamma": 73.88}, "sites": [["Sn", "2i", 0.1544, 0.2055, 0.074], ["Ge", "2i", 0.2813, 0.3894, 0.111], ["C", "2i", 0.0949, 0.7198, 0.8314], ["C", "2i", 0.0907, 0.221, 0.8036], ["C", "2i", 0.1238, 0.2129, 0.6617], ["C", "2i", 0.1545, 0.5869, 0.7819], ["C", "2i", 0.1808, 0.9819, 0.3455], ["C", "2i", 0.201, 0.8046, 0.8154], ["C", "2i", 0.2103, 0.1828, 0.8575], ["C", "2i", 0.2136, 0.9931, 0.1987], ["C", "2i", 0.2132, 0.8468, 0.4322], ["C", "2i", 0.2817, 0.8658, 0.1399], ["C", "2i", 0.2797, 0.7206, 0.3725], ["C", "2i", 0.2779, 0.1673, 0.572], ["C", "2i", 0.3144, 0.7304, 0.2264], ["C", "2i", 0.3161, 0.5393, 0.7175], ["C", "2i", 0.3623, 0.757, 0.7517], ["C", "2i", 0.3644, 0.1354, 0.7666], ["C", "2i", 0.3979, 0.1285, 0.6244], ["C", "2i", 0.4199, 0.6248, 0.7023], ["H", "2i", 0.0301, 0.7421, 0.128], ["H", "2i", 0.0292, 0.2422, 0.6221], ["H", "2i", 0.0754, 0.5185, 0.7925], ["H", "2i", 0.1273, 0.079, 0.3944], ["H", "2i", 0.1589, 0.9094, 0.8509], ["H", "2i", 0.1872, 0.8398, 0.5458], ["H", "2i", 0.2201, 0.3823, 0.275], ["H", "2i", 0.2382, 0.5491, 0.0408], ["H", "2i", 0.3089, 0.8709, 0.0261], ["H", "2i", 0.3045, 0.6155, 0.4404], ["H", "2i", 0.3045, 0.1619, 0.4611], ["H", "2i", 0.3601, 0.4357, 0.6797], ["H", "2i", 0.3677, 0.6324, 0.1794], ["H", "2i", 0.4428, 0.8242, 0.7399], ["H", "2i", 0.4602, 0.1057, 0.8047], ["H", "2i", 0.4598, 0.3485, 0.0589], ["H", "2i", 0.4541, 0.4103, 0.3487], ["H", "2i", 0.4818, 0.9057, 0.4459]], "relaxed_in": "r²SCAN+rVV10", "starting_structure": "a measured one from the Crystallography Open Database"}, "ground_state": {"method": "r²SCAN+rVV10", "program": "dft", "energy_above_hull_meV_per_atom": 218, "magnetic_order": "none"}, "notes_on_the_results": {"notes": ["By Löwdin's projections, Ge's p orbital along the axis of Vzz holds 0.95 electrons, and the two across it 0.88 each on average. These counts move charge from anions to cations, so they compare only between sites with like neighbours, and to about 0.03 electron. In our tests an imbalance of under 0.2 electron followed the gradient poorly.", "Where the asymmetry is near 1, Vzz's sign and axis say little."]}, "run_times": {"this_property": ["r²SCAN+rVV10 single point with electric field gradients (76 atoms, 48 k-points): 23 s on 16 vCPUs (AMD EPYC).", "r²SCAN+rVV10 single point (76 atoms, 48 k-points): 73 s on 16 vCPUs (Intel Xeon).", "Together these used 26 vCPU-minutes."]}}